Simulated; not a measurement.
{"formula": "Cd2SnGeP4", "space_group": "I-4", "property": "surface energy and band edges", "of": {"face": "(1 1 0)", "terminations": ["CdGeP2, with P at 1.92 Å beneath it as cut", "P, with CdSn at 0.15 Å beneath it as cut"]}, "method": {"name": "r²SCAN on a slab, with HSE06 for the band edges that are marked so", "program": "dft", "known_error": "In our tests on ten faces, ionisation energies were on average 0.4 eV off in HSE06 and 0.8 in r²SCAN, and up to 1.1 and 1.7 too low (MgO), and seven faces' affinities 0.3 and 0.4 eV off on average, and up to 0.9 and 1.2; the surface energy is untested."}, "notes": ["The band edges are the crystal's own, and leave out the face's states in the gap, which either side may hold.", "The cut breaks 4.3 Cd–P (2.56 to 2.59 Å), 2.2 Ge–P (2.34 Å) and 2.2 Sn–P (2.52 Å) bonds per nm², for the two new faces together.", "The slab's two sides differ, so its energy and stress are their means, and any pair of numbers is in the order of the terminations.", "The slab is bare and stoichiometric. A learned potential (PET-OMat) chose its cut and starting positions, from which r²SCAN relaxed it, with its middle held. A reconstruction may have been missed.", "The values leave out spin–orbit coupling."], "values": {"mean_surface_energy_J_per_m2": 0.7, "ionisation_energy_eV": [5.44, 5.3], "electron_affinity_eV": [4.43, 4.29], "ionisation_energy_hse06_eV": [5.66, 5.51], "electron_affinity_hse06_eV": [4.26, 4.11], "empty_surface_states_below_conduction_bottom_eV": 0.11, "mean_tensile_surface_stress_averaged_over_directions_N_per_m": 0.6, "outer_atoms_move_out_from_slab_middle_A": [{"P": {"least": 0.12, "greatest": 0.35}, "Cd": -0.39, "Ge": -0.47}, {"P": 0.3}]}, "structure": {"cell": {"a": 5.845, "c": 11.227}, "sites": [["Cd", "2a", 0, 0, 0], ["Cd", "2c", 0, 0.5, 0.25], ["Sn", "2b", 0, 0, 0.5], ["Ge", "2d", 0, 0.5, 0.75], ["P", "8g", 0.2293, 0.2649, 0.6309]], "relaxed_in": "r²SCAN", "starting_structure": "a calculated one from the Open Quantum Materials Database", "slab": {"atoms": 40, "thickness_A": 20.7, "surface_cell": {"a": 6.97, "b": 6.97, "gamma": 107.3}}}, "ground_state": {"method": "r²SCAN", "program": "dft", "energy_above_hull_meV_per_atom": 4, "magnetic_order": "none"}, "notes_on_the_results": {"notes": ["The remaining notes are on the crystal's structure and ground state.", "At its size, the gap in r²SCAN is typically 20 to 40% too narrow, by our tests, and can be under half the real one."]}, "run_times": {"this_property": ["The learned potential PET-OMat, first guess at the structure, which DFT may not use (8 atoms): 8 s on 4 vCPUs (Intel Xeon).", "The learned potential PET-OMat, screening and relaxations of candidate slabs, 3 runs (at most 128 atoms): from 49 s (1 face) to 3.4 min (14 faces) on 16 vCPUs, summing to 5.4 min.", "r²SCAN single point, 26 runs: from 18 s (16 atoms, 105 k-points) to 5.4 min (64 atoms, 50 k-points, cell with vacuum) on 16 vCPUs, summing to 40 min.", "r²SCAN single point, 8 runs: from 12 s (8 atoms, 54 k-points) to 42 s (24 atoms, 9 k-points, cell with vacuum) on 4 vCPUs (AMD EPYC), summing to 3.0 min.", "r²SCAN relaxation in a fixed cell, 9 runs (cell with vacuum): from 28 s (24 atoms, 9 k-points, 5 steps) to 4.7 min (64 atoms, 21 k-points, 7 steps) on 16 vCPUs (AMD EPYC), summing to 17 min.", "r²SCAN single point with band energies, 3 runs (cell with vacuum): from 58 s (40 atoms, 9 k-points, bands at 20 k-points) to 2.9 min (64 atoms, 15 k-points, bands at 17 k-points) on 16 vCPUs (AMD EPYC), summing to 6.5 min.", "r²SCAN single point with band energies, 2 runs (8 atoms, bands at 1 k-point): 7 s (75 k-points) and 10 s (4×4×4 k-mesh) on 4 vCPUs (AMD EPYC).", "HSE06 single point with band energies (8 atoms, 75 k-points, bands at 3 k-points): 29 s on 16 vCPUs (Intel Xeon).", "HSE06 single point, 3 runs (cell with vacuum): from 3.4 min (24 atoms, 4 k-points) to 55 min (48 atoms, 6 k-points) on 16 vCPUs (AMD EPYC), summing to 1.9 h.", "HSE06 single point, unfinished (48 atoms, 8 k-points, cell with vacuum): 5.0 h on 16 vCPUs (AMD EPYC).", "Together these used 129 vCPU-hours.", "These runs were for 6 cuts of its faces together."]}}